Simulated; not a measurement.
{"formula": "GaV2O5", "space_group": "P-1", "property": "band gap", "method": {"name": "HSE06, without phonons or spin–orbit coupling", "program": "dft", "known_error": "In our tests on seven magnetic oxides of Ti or V, HSE06's gap was 0.9 to 2.2 eV wider than the measured one."}, "notes": ["Whether the gap is direct is judged in the zone of the magnetic cell, which is twice as large as the crystal's primitive cell and folds its bands.", "HSE06 can hold up moments and open a false gap in a compound that is really a metal, as many with one d electron or a mixed valence are.", "The remaining notes are on the crystal's structure and ground state.", "r²SCAN+U can choose the wrong magnetic order, or give one to a crystal that really has none."], "values": {"band_gap_eV": 1.05, "gap_type": "direct", "least_direct_gap_eV": 1.05, "sizes_of_the_largest_moments_within_atomic_spheres_μB": {"V": 1.51}}, "structure": {"cell": {"a": 6.036, "b": 8.994, "c": 9.776, "alpha": 95.12, "beta": 107.92, "gamma": 99.58}, "sites": [["Ga", "2i", 0.0603, 0.6882, 0.2778], ["Ga", "2i", 0.21, 0.6188, 0.613], ["Ga", "2i", 0.4363, 0.3094, 0.7227], ["V", "1a", 0, 0, 0], ["V", "1d", 0.5, 0, 0], ["V", "2i", 0.0665, 0.9663, 0.65], ["V", "2i", 0.1379, 0.6469, 0.9495], ["V", "2i", 0.2958, 0.3794, 0.3858], ["V", "2i", 0.3645, 0.3533, 0.052], ["V", "2i", 0.4305, 0.0258, 0.3465], ["O", "2i", 0.0012, 0.2378, 0.3883], ["O", "2i", 0.0596, 0.4005, 0.9184], ["O", "2i", 0.0818, 0.5415, 0.3992], ["O", "2i", 0.1081, 0.0226, 0.2137], ["O", "2i", 0.1466, 0.198, 0.6972], ["O", "2i", 0.1817, 0.3778, 0.1805], ["O", "2i", 0.2069, 0.8454, 0.9918], ["O", "2i", 0.238, 0.001, 0.4999], ["O", "2i", 0.294, 0.1545, 0.012], ["O", "2i", 0.3153, 0.6255, 0.8201], ["O", "2i", 0.3519, 0.7991, 0.3048], ["O", "2i", 0.3833, 0.9784, 0.7869], ["O", "2i", 0.4081, 0.4565, 0.6017], ["O", "2i", 0.4419, 0.6001, 0.0818], ["O", "2i", 0.4895, 0.7538, 0.6079]], "relaxed_in": "r²SCAN+U (U = 1 eV on V)", "starting_structure": "a calculated one from the Materials Project"}, "ground_state": {"method": "r²SCAN+U", "program": "dft", "energy_above_hull_meV_per_atom": 1, "band_gap_eV": 0.12, "magnetic_order": "antiferromagnetic"}, "run_times": {"this_property": ["HSE06 single point (96 atoms, 6 k-points, spin-polarised): 2.9 min on 32 vCPUs (AMD EPYC)."]}}